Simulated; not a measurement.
{"formula": "BS", "space_group": "P-3m1", "property": "electric field gradients and quadrupole couplings", "method": {"name": "r²SCAN+rVV10", "program": "dft", "known_error": "In our tests on 74 crystals, 83 quadrupole couplings of various elements lay typically 10% from the measured ones, and within 25% four times in five, though small ones can be far off."}, "notes": ["The gradients are for atoms at rest. Vzz is the tensor's principal value of largest size. A coupling is the size of eQVzz/h, for the isotope's tabulated quadrupole moment Q (Stone, IAEA, INDC(NDS)-0833, 2021).", "The remaining notes are on the crystal's structure and ground state.", "The gap in r²SCAN+rVV10 is typically 20 to 30% too narrow, by our tests."], "structure": {"cell": {"a": 3.051, "c": 6.908}, "sites": [["B", "2c", 0, 0, 0.1229], ["S", "2d", "1/3", "2/3", 0.2437]], "relaxed_in": "r²SCAN+rVV10", "starting_structure": "a calculated one from the Alexandria database"}, "values": {"sites": {"B": {"Vzz_1e21_V_per_m2": -1.93, "asymmetry": 0.0, "Vzz_axis": "along c (towards a neighbouring B)", "isotope": "11B", "quadrupole_coupling_size_MHz": 1.9, "highest_NQR_line_MHz": 0.949}, "S": {"Vzz_1e21_V_per_m2": -11.6, "asymmetry": 0.0, "isotope": "33S", "quadrupole_coupling_size_MHz": 19.5, "highest_NQR_line_MHz": 9.75}}}, "ground_state": {"method": "r²SCAN+rVV10", "program": "dft", "energy_above_hull_meV_per_atom": 0, "magnetic_order": "none"}, "notes_on_the_results": {"notes": ["By Löwdin's projections, B's p orbital along the axis of Vzz holds 0.95 electrons, and the two across it 0.71 each on average. These counts move charge from anions to cations, so they compare only between sites with like neighbours, and to about 0.03 electron. In our tests such counts followed large changes of a gradient, but not always those of about 10%."]}, "run_times": {"this_property": ["r²SCAN+rVV10 single point with electric field gradients (4 atoms, 864 k-points): 4 s on 4 vCPUs (AMD EPYC).", "r²SCAN+rVV10 single point (4 atoms, 864 k-points): 4 s on 4 vCPUs (AMD EPYC).", "Together these used 32 vCPU-seconds."]}}